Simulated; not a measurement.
{"formula": "MgZn4S5", "space_group": "P3m1", "property": "point defect", "of": {"defect": "Mg on Zn's site", "site": ["Zn", "1b", "1/3", "2/3", 0.1022]}, "method": {"name": "DD-RSH-CAM supercell at one k-point, with the atoms held where r²SCAN left them after a search in PBEsol, and corrected for its size", "program": "VASP 6.6.1, with our DFT code for the band gap and the permittivities, and pydefect 0.10.1 for the correction", "known_error": "This sort of defect wasn't checked systematically, but donors' levels deeper than 0.1 eV were 0.4 eV from measured ones on average, and anion vacancies' 0.2 eV."}, "notes": ["The exact exchange is cut off at 9.5 Å, the radius of a sphere of the supercell's volume, but the nearest images lie only 11.5 Å apart. A bond's or an ion's electrons spread over an Å or two, so they partly exchange with their own copies, which lowers the valence band, and can put a level in DD-RSH-CAM too high in the gap by perhaps 0.2 eV.", "An electron that might trap itself beside it wasn't sought.", "The remaining notes are on the crystal's structure and ground state.", "The gap in r²SCAN is typically 20 to 30% too narrow, by our tests."], "caution": "Some of these results are doubtful; see the notes after them.", "structure": {"cell": {"a": 3.844, "c": 31.549}, "sites": [["Mg", "1a", 0, 0, 0], ["Mg", "1a", 0, 0, 0.2048], ["Zn", "1a", 0, 0, 0.4055], ["Zn", "1a", 0, 0, 0.6023], ["Zn", "1a", 0, 0, 0.7991], ["Zn", "1b", "1/3", "2/3", 0.1022], ["Zn", "1b", "1/3", "2/3", 0.3071], ["Zn", "1b", "1/3", "2/3", 0.5039], ["Zn", "1b", "1/3", "2/3", 0.7007], ["Zn", "1b", "1/3", "2/3", 0.8974], ["S", "1a", 0, 0, 0.1269], ["S", "1a", 0, 0, 0.3313], ["S", "1a", 0, 0, 0.5281], ["S", "1a", 0, 0, 0.725], ["S", "1a", 0, 0, 0.9221], ["S", "1b", "1/3", "2/3", 0.0283], ["S", "1b", "1/3", "2/3", 0.2331], ["S", "1b", "1/3", "2/3", 0.4297], ["S", "1b", "1/3", "2/3", 0.6266], ["S", "1b", "1/3", "2/3", 0.8233]], "relaxed_in": "r²SCAN", "starting_structure": "a calculated one from the Alexandria database"}, "values": {"stable_charges": null, "transition_levels": null}, "ground_state": {"method": "r²SCAN", "program": "our DFT code", "energy_above_hull_meV_per_atom": 18, "magnetic_order": "none"}, "notes_on_the_results": {"notes": ["Charges from +2 to −2 were calculated, in a supercell of 180 atoms whose images lie 11.5 Å apart. There, at one mean-value k-point, away from Γ, VASP relaxed 17 defect structures with PBEsol, and then, with r²SCAN, the best at each charge that the defect held. A relaxation stops, often at its first step in the second functional, once it is predicted to gain under 4 meV more in the first or 8 meV in the second, and that gain is counted. One that runs out of steps may have up to 50 meV left. The size correction (after Kumagai and Oba) uses a static permittivity of 8.0 to 8.2 by axis. Of three sites it is on the one that is lowest at a charge of 0, by 0.05 and 0.05 eV in PBEsol. Its other charges were started only there, and on another site its levels may differ. Of the eight sites that Zn has, only three were calculated.", "VASP then ran DD-RSH-CAM on one of the defect's structures and on the perfect cell, with the atoms held. Those are the states that were stable in r²SCAN or might become so, and the hybrid hasn't tested any other charge. The valence-band top is the perfect cell's highest level, moved by r²SCAN's step from its k-point to the true top, and the gap of 4.3 eV is DD-RSH-CAM's by our DFT code. DD-RSH-CAM's share of exact exchange falls from 100% at short range to 20% at long range, which is the inverse of the crystal's electronic permittivity, and is half way between at 0.4 Å.", "Its levels in DD-RSH-CAM aren't settled, since the exact exchange reaches too far for a supercell of this shape.", "Counting from the valence-band top, the study from r²SCAN's energies, in HSE06's gap of 3.5 eV, has no level in the gap.", "These further numbers aren't settled. DD-RSH-CAM has only a state at a charge of 0, and so no level."]}, "run_times": {"this_property": ["Our DFT code, r²SCAN DFPT permittivity and Born charges with their ground state (20 atoms, 49 k-points, further k-points of its own for the field's response): 2.1 min on 16 vCPUs (Intel Xeon).", "Our DFT code, RPA@r²SCAN dielectric matrix at one q-point with its ground state (20 atoms, 4 k-points, 1,685 empty bands, 150 eV screening cutoff): 40 s on 16 vCPUs (AMD EPYC).", "Our DFT code, DD-RSH-CAM single point (20 atoms, 36 k-points): 1.8 min on 16 vCPUs (AMD EPYC).", "Our DFT code, r²SCAN single point (20 atoms, 36 k-points): 17 s on 4 vCPUs (AMD EPYC).", "Our DFT code, HSE06 single point (20 atoms, 36 k-points): 94 s on 16 vCPUs (AMD EPYC).", "Our DFT code, r²SCAN single point with band energies (20 atoms, 64 k-points, bands at 4 k-points): 37 s on 4 vCPUs (AMD EPYC).", "Our DFT code, r²SCAN DFPT Γ-point phonons, permittivity and Born charges with their ground state (20 atoms, 49 k-points, further k-points of its own for the field's response): 2.1 min on 16 vCPUs (AMD EPYC).", "pydefect, finite-size charge corrections, 13 runs: 3 to 12 s each on 4 vCPUs (AMD EPYC), summing to 52 s.", "Its runs, timed or not, include those on the perfect crystal, and the semilocal search for the defect's structures."]}}